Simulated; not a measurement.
{"formula": "C6H20CuN4O6", "space_group": "P-1", "property": "relaxed structure and formation energy", "method": {"name": "r²SCAN+rVV10", "program": "dft", "known_error": "On molecular and organic crystals with hydrogen in our tests, none with a Hubbard U, it put 14 formation energies 0.1 eV per atom below their measured enthalpies, and made volumes 5% too small, on average. Its competing phases and elements may have used any of our builds. Put on one zero, their energies agreed within 0.13 meV per atom in nine of ten, but about one magnetic run in fifty ended in another state."}, "notes": ["DFT took every step of the relaxation. No distortion of lower symmetry was looked for, except any that an order of spins or orbitals brings, so the crystal may be unstable against one.", "The hull is built from a list of measured and predicted phases of these elements, in the same method. Most of those were relaxed by a learned potential and then loosely by DFT, which in a few left the potential's cell as it was.", "In our tests the cohesive energies of 22 transition metals missed by 0.4 eV per atom on average, and a compound carries its elements' errors in proportion.", "The formation energy leaves out zero-point energy, which matters with so much hydrogen, and in our tests those of compounds rich in N–H bonds lay 0.06 to 0.19 eV per atom below their measured enthalpies.", "The cohesive energy is relative to free atoms, and not to free molecules.", "An organic compound can lie far above the hull and still keep, since its bonds change only over high barriers.", "The groups are judged by their atoms' distances, and leave out bonds to metals.", "A label such as N1 counts that element's sites, in the structure's order.", "The formation energy is relative to N₂ molecules, H₂ molecules, fcc Cu, graphite and O₂ molecules.", "Our list of phases has no other structure of this formula, so none was compared.", "Without a U, the gap in r²SCAN+rVV10 of a compound with moments on an open d shell can be several times too narrow.", "r²SCAN+rVV10 can choose the wrong magnetic order, or give one to a crystal that really has none."], "caution": "Some of these results are doubtful; see the notes after them.", "values": {"formation_energy_eV_per_atom": -0.549, "energy_above_hull_meV_per_atom": 100, "cohesive_energy_eV_per_atom": 4.15, "band_gap_eV": 1.82, "gap_is_direct": false, "least_direct_gap_eV": 2.31, "density_g_per_cm3": 1.73, "volume_Å3_per_atom": 7.97, "magnetic_order": "ferromagnetic", "kind_of_order_is_decided_in_this_method": false, "net_moment_μB_per_formula_unit": 1.0, "covalent_groups_of_non_metals_per_formula_unit": {"C2H8N2": 2, "H2O": 2, "C2O4": 1}, "dimensions_of_bonding": 0, "is_polar": false, "nearest_neighbours_Å": {"H–O": 0.98, "N–H": 1.02, "H–C": 1.09, "C–O": 1.25, "N–Cu": 2.0}, "neighbours": {"N1 and N2": "2 H at 1.02 to 1.03 Å (108 to 110° apart), 1 C at 1.47 to 1.48 Å and 1 Cu at 2.00 to 2.03 Å (C–N–Cu 107 to 108°)", "H1, H2 and H5": "1 N at 1.02 to 1.03 Å, facing 1 O at 1.84 to 1.98 Å (N–H···O 158 to 168°)", "H3 and H4": "1 O at 0.98 Å, facing 1 O at 1.83 to 1.95 Å (O–H···O 154 to 173°)", "H6, H8, H9 and H10": "1 C at 1.09 to 1.10 Å", "H7": "1 N at 1.02 Å, facing 1 O at 2.13 Å (N–H···O 150°)", "Cu": "4 N (2 at 2.00 and 2 at 2.03 Å) and 2 O at 2.59 Å", "C1": "2 O at 1.25 and 1.26 Å (126° apart) and 1 C at 1.56 Å", "C2 and C3": "2 H at 1.09 to 1.10 Å (108 to 109° apart), 1 N at 1.47 to 1.48 Å and 1 C at 1.52 Å (N–C–C 107°)", "O1 and O2": "1 C at 1.25 to 1.26 Å", "O3": "2 H at 0.98 Å (104° apart) and 1 Cu at 2.59 Å"}, "shortest_distances_of_other_pairs_Å": {"Cu–C": 2.82}, "lowest_mixture_of_other_formulas": [{"formula": "(NH4)2CO3·H2O", "space_group": "Pnma", "share_of_atoms": 0.46, "formation_energy_eV_per_atom": -0.855, "structure_is_from": "OQMD"}, {"formula": "NH3·H2O", "space_group": "Pbca", "share_of_atoms": 0.378, "formation_energy_eV_per_atom": -0.675}, {"formula": "C", "share_of_atoms": 0.135}, {"formula": "Cu", "share_of_atoms": 0.027}], "energy_above_that_mixture_meV_per_atom": 100}, "measured": ["Measured at 167 K: a = 6.435 Å, b = 6.917 Å, c = 7.760 Å, α = 90.27°, β = 107.58° and γ = 108.20° (Keene et al., CrystEngComm, 2011; COD 7207028). The relaxed volume is 5.1% smaller. In the measured cell, the relaxed fractional coordinates put every atom but H within 0.15 Å of its measured place, and every H within 0.35 Å. A measured place of H is often rough, above all where it was found with X-rays, which hardly see H and put it too near the atom that it is bonded to.", "Measured: volume 8.40 Å³/atom (167 K, diffraction)."], "structure": {"cell": {"a": 6.324, "b": 6.547, "c": 7.912, "alpha": 90.66, "beta": 107.45, "gamma": 108.13}, "sites": [["N", "2i", 0.1542, 0.3211, 0.0511], ["N", "2i", 0.2665, 0.9877, 0.2152], ["H", "2i", 0.0617, 0.3774, 0.1154], ["H", "2i", 0.1515, 0.3953, 0.9374], ["H", "2i", 0.1826, 0.8652, 0.7364], ["H", "2i", 0.176, 0.0957, 0.7082], ["H", "2i", 0.1976, 0.8835, 0.295], ["H", "2i", 0.2731, 0.2343, 0.389], ["H", "2i", 0.3893, 0.94, 0.1812], ["H", "2i", 0.4749, 0.5331, 0.2353], ["H", "2i", 0.4432, 0.7735, 0.5967], ["H", "2i", 0.5014, 0.3348, 0.0964], ["Cu", "1a", 0, 0, 0], ["C", "2i", 0.0264, 0.441, 0.5853], ["C", "2i", 0.3818, 0.208, 0.312], ["C", "2i", 0.3946, 0.3649, 0.173], ["O", "2i", -0.0087, 0.754, 0.4376], ["O", "2i", 0.0821, 0.5518, 0.7325], ["O", "2i", 0.2531, 0.0141, 0.7943]], "relaxed_in": "r²SCAN+rVV10", "before_relaxation": {"source": "a measured one from the Crystallography Open Database", "space_group": "P-1", "cell": {"a": 6.435, "b": 6.917, "c": 7.76, "alpha": 90.27, "beta": 107.58, "gamma": 108.2}, "sites": [["N", "2i", 0.142, 0.3037, 0.0558], ["N", "2i", 0.2697, 0.9899, 0.215], ["H", "2i", 0.0606, 0.3531, 0.1098], ["H", "2i", 0.1414, 0.3623, 0.9524], ["H", "2i", 0.183, 0.902, 0.707], ["H", "2i", 0.19, 0.106, 0.71], ["H", "2i", 0.2194, 0.898, 0.2875], ["H", "2i", 0.2952, 0.2175, 0.3943], ["H", "2i", 0.3714, 0.9529, 0.1759], ["H", "2i", 0.4383, 0.4892, 0.2398], ["H", "2i", 0.4627, 0.7862, 0.609], ["H", "2i", 0.4826, 0.3423, 0.1096], ["Cu", "1a", 0, 0, 0], ["C", "2i", 0.0236, 0.4398, 0.5843], ["C", "2i", 0.3806, 0.1973, 0.316], ["C", "2i", 0.3823, 0.3515, 0.1786], ["O", "2i", 0.0011, 0.7459, 0.4465], ["O", "2i", 0.0823, 0.5348, 0.7371], ["O", "2i", 0.2361, 0.0164, 0.7783]]}}, "notes_on_the_results": {"notes": ["The lowest orders that were compared lie within 1 meV per magnetic atom of each other, so in this method the crystal would order only below about 10 K, if at all, unless other pairs of spins couple more strongly.", "Its volume ends 5% smaller than in the measured structure from which it began. The calculation leaves out thermal and zero-point expansion.", "The strongest bonds, judged by their lengths, form separate CuC₄N₄H₁₆, C₂O₄ and H₂O groups, and the shortest contact between those is H–O at 1.83 Å. Between atoms other than H it is Cu–O at 2.59 Å.", "The magnetic order is undecided, since the lowest states are too close to rank with confidence.", "The band gap runs from the top of the valence bands at the zone-boundary point k = (−0.5, 0.5, 0.5) in the majority spin to the bottom of the conduction bands at the zone-boundary point k = (0, 0, 0.5) in the other. The least direct gap within one spin lies at the zone-boundary point k = (0, 0, 0.5). Here k is in the reciprocal axes of the conventional cell."]}, "run_times": {"relaxation_and_ground_state": ["The learned potential PET-MAD, first guess at the structure, which DFT may not use (37 atoms): 27 s on 4 vCPUs (AMD EPYC).", "r²SCAN+rVV10 single point, 31 runs: from 6 s (37 atoms, 36 k-points, light settings) to 19 s (74 atoms, 24 k-points, spin-polarised, light settings) on 16 vCPUs, summing to 5.1 min.", "r²SCAN+rVV10 relaxation, 9 runs (spin-polarised): from 16 s (37 atoms, 18 k-points, 8 steps) to 46 s (74 atoms, 72 k-points, 2 steps) on 16 vCPUs, summing to 4.8 min.", "r²SCAN+rVV10 single point with band energies, 2 runs (37 atoms, 144 k-points, spin-polarised): 29 s (bands at 24 k-points) and 35 s (bands at 102 k-points) on 16 vCPUs (AMD EPYC).", "Together these used 2.9 vCPU-hours."]}}